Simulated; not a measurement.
{"material": "amorphous Al₀.₇Ta₀.₃O₁.₈ on 4H-SiC", "family": "amorphous insulators on GaN and silicon carbide", "design": {"channel": "4H-SiC", "host": "Al", "guest": "Ta", "share": 0.3, "nitrogen": 0}, "what": "one periodic stack of amorphous Al₀.₇Ta₀.₃O₁.₈ and 4H-SiC(0001), with two interfaces", "formula": "Al28Ta12C120H24O84Si120", "method": "Quenched from the melt with the learned potential PET-MAD, and partly relaxed in r²SCAN with the channel's inner planes held. The barriers use this stack's line-up, HSE06 edges for the channel, and dielectric-dependent PBE0 edges for the vibrating glass. The channel is two mirrored halves, whose backs are capped with hydrogen and face each other across a gap.", "check_against_measurements": {"summary": "Barriers for holes were compared with 18 photoemission values from three groups, mostly of simple oxides on GaN. A change of insulator within one group's values was 0.63 eV off, against 1.03 eV for predicting no change, but among the metal oxides alone it was hardly better than predicting no change. Barriers for electrons failed the same check (1.6 eV off, no better than no change), and oxynitrides, the interface's own dipole and the other properties are unchecked.", "properties": {"barrier for holes": {"bar": "missed, with an error in a change of 0.63 eV, where 0.5 was allowed and predicting no change gives 1.03", "least_change_taken_as_resolved": "0.65 eV"}}, "failed": {"barrier for electrons": "an error in a change of 1.63 eV, against a bar of 0.50 and 1.60 for predicting no change"}}, "known_limit": "Against 12 measured cases on GaN and SiC, ten of this method's conduction edges were within about 0.8 eV, as often high as low. MgO's was about 3 eV too low, and that of an oxide of Al and Ti 1.5 eV too high. So a change in the barrier for electrons between insulators was no better than predicting none.", "caveats": ["By our own rule, a cell is partly crystallised if its cations' strongest Bragg peak is over half a perfect crystal's. Glassy ones have 0.15 to 0.4 of it, and some lie between.", "The hybrid's gaps of these glasses can miss those of real films by about 2 eV either way. Silica's is 9.9 eV against a measured 8.9 (Afanas'ev and Stesmans, 2000), and MgO's barriers on GaN are 2.3 eV for holes and 0.1 for electrons, against a measured 1.2 and 2.8 (Supardan and colleagues, 2019)."], "against_photoemission": "This very pair wasn't compared. In the check's Al₂O₃ on 4H-SiC, the insulator's conduction edge over the channel's valence edge is 0.82 eV below one group's measured value, and the barrier for holes is 0.71 eV above one group's measured value. This design may miss by another amount.", "quench_ps": 13.8, "partly_crystallised": false, "strongest_bragg_peak_of_the_cations": 0.209, "barriers_ev": {"electrons": 0.596, "holes": 2.911}, "r2scan_gap_at_one_k_point_ev": 1.378, "largest_force_left_ev_angstrom": 0.115, "structure_from_learned_potential": {"lattice_angstrom": [[9.228, 5.328, 0.0], [-9.228, 5.328, 0.0], [0.0, 0.0, 44.948]], "sites_fractional": [["Si", 0.0018, 0.5051, 0.6104], ["Si", 0.1646, 0.8335, 0.6114], ["Si", 0.0009, 0.0025, 0.6099], ["Si", 0.1704, 0.3407, 0.6108], ["Si", 0.3379, 0.6708, 0.6093], ["Si", 0.3318, 0.1701, 0.6126], ["Si", 0.508, 0.5066, 0.6111], ["Si", 0.6682, 0.8392, 0.6099], ["Si", 0.5037, 0.0069, 0.6111], ["Si", 0.6724, 0.3375, 0.6115], ["Si", 0.8373, 0.6709, 0.6091], ["Si", 0.8357, 0.1723, 0.609], ["C", 0.1696, 0.669, 0.5963], ["C", 0.3333, 0.0032, 0.5978], ["C", 0.168, 0.1712, 0.5968], ["C", 0.3395, 0.5042, 0.5963], ["C", 0.5027, 0.8388, 0.596], ["C", 0.5024, 0.3357, 0.598], ["C", 0.6705, 0.6731, 0.5961], ["C", 0.8338, 0.0036, 0.5956], ["C", 0.6691, 0.1715, 0.5957], ["C", 0.8355, 0.5034, 0.5954], ["C", 0.0019, 0.8371, 0.5954], ["C", 0.0027, 0.3388, 0.5961], ["Si", 0.1669, 0.6669, 0.5541], ["Si", 0.333, 0.0008, 0.5549], ["Si", 0.1672, 0.1674, 0.5544], ["Si", 0.3345, 0.5004, 0.5541], ["Si", 0.5006, 0.8345, 0.5539], ["Si", 0.5001, 0.3333, 0.5548], ["Si", 0.6671, 0.6679, 0.5539], ["Si", 0.833, 0.0002, 0.5537], ["Si", 0.6669, 0.1676, 0.554], ["Si", 0.8336, 0.5002, 0.5538], ["Si", 0.0004, 0.834, 0.5538], ["Si", 0.0004, 0.3344, 0.554], ["C", 0.1667, 0.5, 0.5398], ["C", 0.3333, 0.8333, 0.5398], ["C", 0.1667, 1.0, 0.5398], ["C", 0.3333, 0.3333, 0.5398], ["C", 0.5, 0.6667, 0.5398], ["C", 0.5, 0.1667, 0.5398], ["C", 0.6667, 0.5, 0.5398], ["C", 0.8333, 0.8333, 0.5398], ["C", 0.6667, 1.0, 0.5398], ["C", 0.8333, 0.3333, 0.5398], ["C", 0.0, 0.6667, 0.5398], ["C", 0.0, 0.1667, 0.5398], ["Si", 0.1667, 0.5, 0.4977], ["Si", 0.3333, 0.8333, 0.4977], ["Si", 0.1667, 1.0, 0.4977], ["Si", 0.3333, 0.3333, 0.4977], ["Si", 0.5, 0.6667, 0.4977], ["Si", 0.5, 0.1667, 0.4977], ["Si", 0.6667, 0.5, 0.4977], ["Si", 0.8333, 0.8333, 0.4977], ["Si", 0.6667, 1.0, 0.4977], ["Si", 0.8333, 0.3333, 0.4977], ["Si", 0.0, 0.6667, 0.4977], ["Si", 0.0, 0.1667, 0.4977], ["C", 0.1667, 0.6667, 0.4836], ["C", 0.3333, 0.0, 0.4836], ["C", 0.1667, 0.1667, 0.4836], ["C", 0.3333, 0.5, 0.4836], ["C", 0.5, 0.8333, 0.4836], ["C", 0.5, 0.3333, 0.4836], ["C", 0.6667, 0.6667, 0.4836], ["C", 0.8333, 0.0, 0.4836], ["C", 0.6667, 0.1667, 0.4836], ["C", 0.8333, 0.5, 0.4836], ["C", 0.0, 0.8333, 0.4836], ["C", 0.0, 0.3333, 0.4836], ["Si", 0.1667, 0.6667, 0.4416], ["Si", 0.3333, 0.0, 0.4416], ["Si", 0.1667, 0.1667, 0.4416], ["Si", 0.3333, 0.5, 0.4416], ["Si", 0.5, 0.8333, 0.4416], ["Si", 0.5, 0.3333, 0.4416], ["Si", 0.6667, 0.6667, 0.4416], ["Si", 0.8333, 0.0, 0.4416], ["Si", 0.6667, 0.1667, 0.4416], ["Si", 0.8333, 0.5, 0.4416], ["Si", 0.0, 0.8333, 0.4416], ["Si", 0.0, 0.3333, 0.4416], ["C", 1.0, 0.5, 0.4278], ["C", 0.1667, 0.8333, 0.4278], ["C", 0.0, 0.0, 0.4278], ["C", 0.1667, 0.3333, 0.4278], ["C", 0.3333, 0.6667, 0.4278], ["C", 0.3333, 0.1667, 0.4278], ["C", 0.5, 0.5, 0.4278], ["C", 0.6667, 0.8333, 0.4278], ["C", 0.5, 1.0, 0.4278], ["C", 0.6667, 0.3333, 0.4278], ["C", 0.8333, 0.6667, 0.4278], ["C", 0.8333, 0.1667, 0.4278], ["Si", 1.0, 0.5, 0.3856], ["Si", 0.1667, 0.8333, 0.3856], ["Si", 0.0, 0.0, 0.3856], ["Si", 0.1667, 0.3333, 0.3856], ["Si", 0.3333, 0.6667, 0.3856], ["Si", 0.3333, 0.1667, 0.3856], ["Si", 0.5, 0.5, 0.3856], ["Si", 0.6667, 0.8333, 0.3856], ["Si", 0.5, 1.0, 0.3856], ["Si", 0.6667, 0.3333, 0.3856], ["Si", 0.8333, 0.6667, 0.3856], ["Si", 0.8333, 0.1667, 0.3856], ["C", 0.1667, 0.6667, 0.3716], ["C", 0.3333, 0.0, 0.3716], ["C", 0.1667, 0.1667, 0.3716], ["C", 0.3333, 0.5, 0.3716], ["C", 0.5, 0.8333, 0.3716], ["C", 0.5, 0.3333, 0.3716], ["C", 0.6667, 0.6667, 0.3716], ["C", 0.8333, 0.0, 0.3716], ["C", 0.6667, 0.1667, 0.3716], ["C", 0.8333, 0.5, 0.3716], ["C", 0.0, 0.8333, 0.3716], ["C", 0.0, 0.3333, 0.3716], ["H", 0.1667, 0.6667, 0.3478], ["H", 0.3333, 0.0, 0.3478], ["H", 0.1667, 0.1667, 0.3478], ["H", 0.3333, 0.5, 0.3478], ["H", 0.5, 0.8333, 0.3478], ["H", 0.5, 0.3333, 0.3478], ["H", 0.6667, 0.6667, 0.3478], ["H", 0.8333, 0.0, 0.3478], ["H", 0.6667, 0.1667, 0.3478], ["H", 0.8333, 0.5, 0.3478], ["H", 0.0, 0.8333, 0.3478], ["H", 0.0, 0.3333, 0.3478], ["Si", 0.9973, 0.4964, 0.9968], ["Si", 0.1637, 0.8304, 0.9978], ["Si", 0.9971, 0.0031, 0.9984], ["Si", 0.168, 0.3299, 0.999], ["Si", 0.332, 0.6646, 0.0002], ["Si", 0.3314, 0.1666, 0.0007], ["Si", 0.4975, 0.4986, 0.0009], ["Si", 0.6627, 0.8333, 0.001], ["Si", 0.498, 0.0006, 0.0016], ["Si", 0.666, 0.3357, 0.002], ["Si", 0.8299, 0.6661, 0.0026], ["Si", 0.8262, 0.1609, 0.9997], ["C", 0.1628, 0.6634, 0.0124], ["C", 0.3295, 0.9982, 0.0135], ["C", 0.1653, 0.1648, 0.0141], ["C", 0.331, 0.4971, 0.0142], ["C", 0.4974, 0.834, 0.0147], ["C", 0.4984, 0.3336, 0.0148], ["C", 0.6622, 0.6663, 0.0147], ["C", 0.8299, 0.998, 0.0143], ["C", 0.6651, 0.168, 0.0147], ["C", 0.8346, 0.4999, 0.0141], ["C", 0.999, 0.835, 0.0126], ["C", 0.9981, 0.33, 0.0116], ["Si", 0.1654, 0.6657, 0.0551], ["Si", 0.3321, 0.9992, 0.0558], ["Si", 0.1663, 0.1663, 0.0559], ["Si", 0.3326, 0.4991, 0.056], ["Si", 0.4995, 0.8335, 0.0563], ["Si", 0.4994, 0.3335, 0.0565], ["Si", 0.6655, 0.6667, 0.0565], ["Si", 0.833, 0.9997, 0.056], ["Si", 0.6667, 0.1669, 0.0564], ["Si", 0.8344, 0.4999, 0.0562], ["Si", 0.0005, 0.8344, 0.0554], ["Si", 1.0, 0.3331, 0.055], ["C", 0.1667, 0.5, 0.0699], ["C", 0.3333, 0.8333, 0.0699], ["C", 0.1667, 1.0, 0.0699], ["C", 0.3333, 0.3333, 0.0699], ["C", 0.5, 0.6667, 0.0699], ["C", 0.5, 0.1667, 0.0699], ["C", 0.6667, 0.5, 0.0699], ["C", 0.8333, 0.8333, 0.0699], ["C", 0.6667, 1.0, 0.0699], ["C", 0.8333, 0.3333, 0.0699], ["C", 0.0, 0.6667, 0.0699], ["C", 0.0, 0.1667, 0.0699], ["Si", 0.1667, 0.5, 0.112], ["Si", 0.3333, 0.8333, 0.112], ["Si", 0.1667, 1.0, 0.112], ["Si", 0.3333, 0.3333, 0.112], ["Si", 0.5, 0.6667, 0.112], ["Si", 0.5, 0.1667, 0.112], ["Si", 0.6667, 0.5, 0.112], ["Si", 0.8333, 0.8333, 0.112], ["Si", 0.6667, 1.0, 0.112], ["Si", 0.8333, 0.3333, 0.112], ["Si", 0.0, 0.6667, 0.112], ["Si", 0.0, 0.1667, 0.112], ["C", 0.1667, 0.6667, 0.1261], ["C", 0.3333, 0.0, 0.1261], ["C", 0.1667, 0.1667, 0.1261], ["C", 0.3333, 0.5, 0.1261], ["C", 0.5, 0.8333, 0.1261], ["C", 0.5, 0.3333, 0.1261], ["C", 0.6667, 0.6667, 0.1261], ["C", 0.8333, 0.0, 0.1261], ["C", 0.6667, 0.1667, 0.1261], ["C", 0.8333, 0.5, 0.1261], ["C", 0.0, 0.8333, 0.1261], ["C", 0.0, 0.3333, 0.1261], ["Si", 0.1667, 0.6667, 0.1681], ["Si", 0.3333, 0.0, 0.1681], ["Si", 0.1667, 0.1667, 0.1681], ["Si", 0.3333, 0.5, 0.1681], ["Si", 0.5, 0.8333, 0.1681], ["Si", 0.5, 0.3333, 0.1681], ["Si", 0.6667, 0.6667, 0.1681], ["Si", 0.8333, 0.0, 0.1681], ["Si", 0.6667, 0.1667, 0.1681], ["Si", 0.8333, 0.5, 0.1681], ["Si", 0.0, 0.8333, 0.1681], ["Si", 0.0, 0.3333, 0.1681], ["C", 1.0, 0.5, 0.1819], ["C", 0.1667, 0.8333, 0.1819], ["C", 0.0, 0.0, 0.1819], ["C", 0.1667, 0.3333, 0.1819], ["C", 0.3333, 0.6667, 0.1819], ["C", 0.3333, 0.1667, 0.1819], ["C", 0.5, 0.5, 0.1819], ["C", 0.6667, 0.8333, 0.1819], ["C", 0.5, 1.0, 0.1819], ["C", 0.6667, 0.3333, 0.1819], ["C", 0.8333, 0.6667, 0.1819], ["C", 0.8333, 0.1667, 0.1819], ["Si", 1.0, 0.5, 0.2241], ["Si", 0.1667, 0.8333, 0.2241], ["Si", 0.0, 0.0, 0.2241], ["Si", 0.1667, 0.3333, 0.2241], ["Si", 0.3333, 0.6667, 0.2241], ["Si", 0.3333, 0.1667, 0.2241], ["Si", 0.5, 0.5, 0.2241], ["Si", 0.6667, 0.8333, 0.2241], ["Si", 0.5, 1.0, 0.2241], ["Si", 0.6667, 0.3333, 0.2241], ["Si", 0.8333, 0.6667, 0.2241], ["Si", 0.8333, 0.1667, 0.2241], ["C", 0.1667, 0.6667, 0.2381], ["C", 0.3333, 0.0, 0.2381], ["C", 0.1667, 0.1667, 0.2381], ["C", 0.3333, 0.5, 0.2381], ["C", 0.5, 0.8333, 0.2381], ["C", 0.5, 0.3333, 0.2381], ["C", 0.6667, 0.6667, 0.2381], ["C", 0.8333, 0.0, 0.2381], ["C", 0.6667, 0.1667, 0.2381], ["C", 0.8333, 0.5, 0.2381], ["C", 0.0, 0.8333, 0.2381], ["C", 0.0, 0.3333, 0.2381], ["H", 0.1667, 0.6667, 0.2619], ["H", 0.3333, 0.0, 0.2619], ["H", 0.1667, 0.1667, 0.2619], ["H", 0.3333, 0.5, 0.2619], ["H", 0.5, 0.8333, 0.2619], ["H", 0.5, 0.3333, 0.2619], ["H", 0.6667, 0.6667, 0.2619], ["H", 0.8333, 0.0, 0.2619], ["H", 0.6667, 0.1667, 0.2619], ["H", 0.8333, 0.5, 0.2619], ["H", 0.0, 0.8333, 0.2619], ["H", 0.0, 0.3333, 0.2619], ["Ta", 0.4907, 0.7319, 0.6781], ["O", 0.5104, 0.1829, 0.7997], ["O", 0.7636, 0.3812, 0.9115], ["O", 0.8458, 0.7554, 0.6979], ["Ta", 0.3037, 0.1675, 0.6917], ["O", 0.0519, 0.2594, 0.8074], ["O", 0.9522, 0.4699, 0.8713], ["O", 0.8051, 0.1367, 0.9635], ["O", 0.1443, 0.9184, 0.9023], ["O", 0.7262, 0.8395, 0.8628], ["O", 0.5673, 0.2693, 0.8559], ["Al", 0.0152, 0.6717, 0.6704], ["O", 0.1083, 0.7475, 0.8405], ["O", 0.008, 0.3117, 0.9185], ["Al", 0.5565, 0.8172, 0.8458], ["O", 0.5751, 0.1076, 0.9149], ["Al", 0.8464, 0.0198, 0.6613], ["O", 0.1779, 0.3595, 0.6462], ["Al", 0.8807, 0.2086, 0.716], ["O", 0.4956, 0.6248, 0.8653], ["O", 0.9998, 0.3583, 0.6937], ["O", 0.303, 0.5207, 0.7939], ["O", 0.0707, 0.0358, 0.7588], ["Al", 0.5563, 0.0665, 0.6835], ["O", 0.2445, 0.3065, 0.7024], ["Al", 0.8372, 0.9979, 0.8438], ["O", 0.665, 0.4354, 0.7577], ["O", 0.425, 0.7531, 0.7534], ["O", 0.0055, 0.0521, 0.8613], ["O", 0.5093, 0.0213, 0.965], ["Al", 0.5013, 0.3874, 0.7375], ["O", 0.367, 0.2097, 0.7423], ["Al", 0.7023, 0.8671, 0.7822], ["O", 0.9834, 0.0004, 0.6458], ["Ta", 0.4053, 0.238, 0.8304], ["Al", 0.68, 0.6648, 0.873], ["O", 0.1797, 0.3153, 0.9626], ["O", 0.8686, 0.9768, 0.8061], ["O", 0.1771, 0.187, 0.9157], ["Al", 0.4986, 0.5731, 0.7925], ["O", 0.8383, 0.6626, 0.6455], ["O", 0.5328, 0.8967, 0.6978], ["O", 0.1312, 0.0084, 0.7045], ["Al", 0.5053, 0.1757, 0.9467], ["O", 0.4239, 0.0914, 0.6988], ["O", 0.3585, 0.6791, 0.6457], ["Al", 0.3324, 0.3305, 0.9379], ["O", 0.6165, 0.9882, 0.7777], ["O", 0.5425, 0.394, 0.6996], ["O", 0.9583, 0.7449, 0.7514], ["Al", 0.2504, 0.0659, 0.7638], ["O", 0.798, 0.611, 0.8583], ["Al", 0.0072, 0.1591, 0.9373], ["O", 0.3482, 0.6611, 0.965], ["O", 0.6767, 0.0198, 0.8402], ["Ta", 0.7295, 0.5226, 0.9345], ["O", 0.9935, 0.0238, 0.963], ["Ta", 0.937, 0.5742, 0.8392], ["Ta", 0.6886, 0.561, 0.6783], ["Al", 0.7984, 0.6207, 0.769], ["O", 0.5162, 0.7975, 0.9166], ["O", 0.6907, 0.3434, 0.6477], ["O", 0.6734, 0.8547, 0.6485], ["O", 0.0261, 0.4796, 0.812], ["Ta", 0.9807, 0.4653, 0.9147], ["O", 0.8188, 0.5358, 0.8025], ["Al", 0.6677, 0.3577, 0.7924], ["O", 0.359, 0.5037, 0.918], ["O", 0.2312, 0.1272, 0.8024], ["O", 0.7296, 0.2012, 0.6968], ["O", 0.3197, 0.1744, 0.6493], ["Al", 0.9341, 0.3158, 0.7882], ["O", 0.6861, 0.6842, 0.7801], ["Al", 0.049, 0.1009, 0.7932], ["O", 0.8893, 0.0535, 0.6999], ["Ta", 0.6549, 0.9851, 0.9337], ["O", 0.6551, 0.3381, 0.965], ["O", 0.2078, 0.4824, 0.8586], ["O", 0.1394, 0.8124, 0.6465], ["O", 0.9259, 0.2543, 0.753], ["O", 0.3526, 0.183, 0.9637], ["O", 0.8398, 0.5158, 0.6897], ["Al", 0.1157, 0.7763, 0.9254], ["O", 0.4966, 0.4995, 0.963], ["Al", 0.1159, 0.7375, 0.7394], ["O", 0.165, 0.829, 0.9618], ["O", 0.6598, 0.6188, 0.9117], ["Al", 0.4215, 0.8931, 0.7735], ["O", 0.498, 0.3071, 0.9189], ["O", 0.6434, 0.8257, 0.9639], ["O", 0.2669, 0.904, 0.7596], ["Al", 0.1751, 0.4002, 0.6829], ["O", 0.5924, 0.6603, 0.6981], ["Ta", 0.17, 0.081, 0.8803], ["O", 0.7933, 0.9048, 0.7477], ["O", 0.5032, 0.4231, 0.8117], ["Al", 0.2952, 0.8724, 0.8432], ["Al", 0.1673, 0.4433, 0.8204], ["O", 0.5523, 0.7521, 0.81], ["O", 0.4087, 0.9186, 0.8124], ["Al", 0.4847, 0.656, 0.944], ["Ta", 0.2958, 0.5673, 0.7458], ["O", 0.5384, 0.5292, 0.6473], ["O", 0.8257, 0.0328, 0.9162], ["O", 0.389, 0.796, 0.8634], ["O", 0.5171, 0.0146, 0.6466], ["O", 0.1185, 0.7228, 0.7024], ["Ta", 0.9345, 0.9144, 0.7228], ["O", 0.1749, 0.6451, 0.9098], ["O", 0.839, 0.1701, 0.6459], ["O", 0.9833, 0.4863, 0.9602], ["O", 0.4385, 0.499, 0.7534], ["O", 0.7634, 0.264, 0.803], ["Al", 0.5996, 0.2584, 0.8926], ["Al", 0.6109, 0.0838, 0.8097], ["O", 0.9303, 0.6365, 0.9208], ["O", 0.1366, 0.5896, 0.7544], ["O", 0.9932, 0.5083, 0.6473], ["O", 0.8013, 0.6466, 0.9669], ["Ta", 0.3323, 0.6104, 0.8861], ["Al", 0.8436, 0.3603, 0.6717], ["O", 0.3001, 0.2684, 0.8606], ["O", 0.3004, 0.0347, 0.8546], ["O", 0.3061, 0.5779, 0.7021]]}, "structure_after_r2scan": {"lattice_angstrom": [[9.228, 5.328, 0.0], [-9.228, 5.328, 0.0], [0.0, 0.0, 44.948]], "sites_fractional": [["Si", 0.0015, 0.5024, 0.6097], ["Si", 0.1637, 0.8306, 0.6112], ["Si", 0.0012, 0.0009, 0.6094], ["Si", 0.1705, 0.3385, 0.6103], ["Si", 0.3378, 0.6687, 0.6088], ["Si", 0.332, 0.1675, 0.6119], ["Si", 0.507, 0.5041, 0.6104], ["Si", 0.6681, 0.8368, 0.6091], ["Si", 0.5036, 0.0047, 0.6108], ["Si", 0.6717, 0.3356, 0.6108], ["Si", 0.8366, 0.6681, 0.6086], ["Si", 0.8356, 0.1706, 0.6085], ["C", 0.1696, 0.6671, 0.5962], ["C", 0.3331, 0.0008, 0.5978], ["C", 0.1684, 0.1694, 0.5966], ["C", 0.339, 0.5023, 0.5959], ["C", 0.5026, 0.8371, 0.5958], ["C", 0.5019, 0.3339, 0.5977], ["C", 0.67, 0.6708, 0.5959], ["C", 0.8339, 0.0021, 0.5954], ["C", 0.6689, 0.1697, 0.5956], ["C", 0.8353, 0.5015, 0.5951], ["C", 0.0014, 0.8352, 0.5954], ["C", 0.0027, 0.3366, 0.5959], ["Si", 0.167, 0.6665, 0.554], ["Si", 0.3329, 0.0001, 0.5548], ["Si", 0.1672, 0.1671, 0.5543], ["Si", 0.3345, 0.5001, 0.5539], ["Si", 0.5006, 0.8342, 0.5538], ["Si", 0.5, 0.333, 0.5546], ["Si", 0.6671, 0.6675, 0.5537], ["Si", 0.833, 0.0, 0.5535], ["Si", 0.6669, 0.1674, 0.5538], ["Si", 0.8336, 0.4998, 0.5536], ["Si", 0.0004, 0.8336, 0.5538], ["Si", 0.0004, 0.3341, 0.5538], ["C", 0.1667, 0.5, 0.5398], ["C", 0.3333, 0.8333, 0.5398], ["C", 0.1667, 1.0, 0.5398], ["C", 0.3333, 0.3333, 0.5398], ["C", 0.5, 0.6667, 0.5398], ["C", 0.5, 0.1667, 0.5398], ["C", 0.6667, 0.5, 0.5398], ["C", 0.8333, 0.8333, 0.5398], ["C", 0.6667, 1.0, 0.5398], ["C", 0.8333, 0.3333, 0.5398], ["C", 0.0, 0.6667, 0.5398], ["C", 0.0, 0.1667, 0.5398], ["Si", 0.1667, 0.5, 0.4977], ["Si", 0.3333, 0.8333, 0.4977], ["Si", 0.1667, 1.0, 0.4977], ["Si", 0.3333, 0.3333, 0.4977], ["Si", 0.5, 0.6667, 0.4977], ["Si", 0.5, 0.1667, 0.4977], ["Si", 0.6667, 0.5, 0.4977], ["Si", 0.8333, 0.8333, 0.4977], ["Si", 0.6667, 1.0, 0.4977], ["Si", 0.8333, 0.3333, 0.4977], ["Si", 0.0, 0.6667, 0.4977], ["Si", 0.0, 0.1667, 0.4977], ["C", 0.1667, 0.6667, 0.4836], ["C", 0.3333, 0.0, 0.4836], ["C", 0.1667, 0.1667, 0.4836], ["C", 0.3333, 0.5, 0.4836], ["C", 0.5, 0.8333, 0.4836], ["C", 0.5, 0.3333, 0.4836], ["C", 0.6667, 0.6667, 0.4836], ["C", 0.8333, 0.0, 0.4836], ["C", 0.6667, 0.1667, 0.4836], ["C", 0.8333, 0.5, 0.4836], ["C", 0.0, 0.8333, 0.4836], ["C", 0.0, 0.3333, 0.4836], ["Si", 0.1667, 0.6667, 0.4416], ["Si", 0.3333, 0.0, 0.4416], ["Si", 0.1667, 0.1667, 0.4416], ["Si", 0.3333, 0.5, 0.4416], ["Si", 0.5, 0.8333, 0.4416], ["Si", 0.5, 0.3333, 0.4416], ["Si", 0.6667, 0.6667, 0.4416], ["Si", 0.8333, 0.0, 0.4416], ["Si", 0.6667, 0.1667, 0.4416], ["Si", 0.8333, 0.5, 0.4416], ["Si", 0.0, 0.8333, 0.4416], ["Si", 0.0, 0.3333, 0.4416], ["C", 1.0, 0.5, 0.4278], ["C", 0.1667, 0.8333, 0.4278], ["C", 0.0, 0.0, 0.4278], ["C", 0.1667, 0.3333, 0.4278], ["C", 0.3333, 0.6667, 0.4278], ["C", 0.3333, 0.1667, 0.4278], ["C", 0.5, 0.5, 0.4278], ["C", 0.6667, 0.8333, 0.4278], ["C", 0.5, 1.0, 0.4278], ["C", 0.6667, 0.3333, 0.4278], ["C", 0.8333, 0.6667, 0.4278], ["C", 0.8333, 0.1667, 0.4278], ["Si", 1.0, 0.5, 0.3856], ["Si", 0.1667, 0.8333, 0.3856], ["Si", 0.0, 0.0, 0.3856], ["Si", 0.1667, 0.3333, 0.3856], ["Si", 0.3333, 0.6667, 0.3856], ["Si", 0.3333, 0.1667, 0.3856], ["Si", 0.5, 0.5, 0.3856], ["Si", 0.6667, 0.8333, 0.3856], ["Si", 0.5, 1.0, 0.3856], ["Si", 0.6667, 0.3333, 0.3856], ["Si", 0.8333, 0.6667, 0.3856], ["Si", 0.8333, 0.1667, 0.3856], ["C", 0.1667, 0.6667, 0.3716], ["C", 0.3333, 0.0, 0.3716], ["C", 0.1667, 0.1667, 0.3716], ["C", 0.3333, 0.5, 0.3716], ["C", 0.5, 0.8333, 0.3716], ["C", 0.5, 0.3333, 0.3716], ["C", 0.6667, 0.6667, 0.3716], ["C", 0.8333, 0.0, 0.3716], ["C", 0.6667, 0.1667, 0.3716], ["C", 0.8333, 0.5, 0.3716], ["C", 0.0, 0.8333, 0.3716], ["C", 0.0, 0.3333, 0.3716], ["H", 0.1667, 0.6667, 0.3478], ["H", 0.3333, 0.0, 0.3478], ["H", 0.1667, 0.1667, 0.3478], ["H", 0.3333, 0.5, 0.3478], ["H", 0.5, 0.8333, 0.3478], ["H", 0.5, 0.3333, 0.3478], ["H", 0.6667, 0.6667, 0.3478], ["H", 0.8333, 0.0, 0.3478], ["H", 0.6667, 0.1667, 0.3478], ["H", 0.8333, 0.5, 0.3478], ["H", 0.0, 0.8333, 0.3478], ["H", 0.0, 0.3333, 0.3478], ["Si", 0.9969, 0.4953, 0.9969], ["Si", 0.1639, 0.8293, 0.9977], ["Si", 0.9972, 0.0014, 0.9982], ["Si", 0.1676, 0.3287, 0.9988], ["Si", 0.3316, 0.6635, 0.9999], ["Si", 0.3314, 0.1652, 0.0007], ["Si", 0.4975, 0.4974, 0.0009], ["Si", 0.6628, 0.832, 0.001], ["Si", 0.4979, 0.9992, 0.0015], ["Si", 0.6658, 0.3342, 0.0018], ["Si", 0.83, 0.6651, 0.0022], ["Si", 0.8264, 0.1596, 0.9996], ["C", 0.1629, 0.6625, 0.0123], ["C", 0.3295, 0.9971, 0.0133], ["C", 0.1653, 0.1638, 0.0139], ["C", 0.3308, 0.4963, 0.014], ["C", 0.4973, 0.8327, 0.0145], ["C", 0.4984, 0.3324, 0.0146], ["C", 0.6627, 0.6653, 0.0145], ["C", 0.8301, 0.9969, 0.0141], ["C", 0.6652, 0.1669, 0.0145], ["C", 0.8342, 0.4989, 0.0139], ["C", 0.9989, 0.8337, 0.0124], ["C", 0.9979, 0.329, 0.0114], ["Si", 0.1655, 0.6655, 0.0551], ["Si", 0.332, 0.999, 0.0558], ["Si", 0.1664, 0.166, 0.0558], ["Si", 0.3325, 0.4988, 0.0559], ["Si", 0.4995, 0.8334, 0.0562], ["Si", 0.4993, 0.3333, 0.0565], ["Si", 0.6655, 0.6666, 0.0564], ["Si", 0.8329, 0.9994, 0.0559], ["Si", 0.6668, 0.1668, 0.0564], ["Si", 0.8342, 0.4996, 0.0561], ["Si", 0.0004, 0.834, 0.0553], ["Si", 0.9999, 0.3327, 0.055], ["C", 0.1667, 0.5, 0.0699], ["C", 0.3333, 0.8333, 0.0699], ["C", 0.1667, 1.0, 0.0699], ["C", 0.3333, 0.3333, 0.0699], ["C", 0.5, 0.6667, 0.0699], ["C", 0.5, 0.1667, 0.0699], ["C", 0.6667, 0.5, 0.0699], ["C", 0.8333, 0.8333, 0.0699], ["C", 0.6667, 1.0, 0.0699], ["C", 0.8333, 0.3333, 0.0699], ["C", 0.0, 0.6667, 0.0699], ["C", 0.0, 0.1667, 0.0699], ["Si", 0.1667, 0.5, 0.112], ["Si", 0.3333, 0.8333, 0.112], ["Si", 0.1667, 1.0, 0.112], ["Si", 0.3333, 0.3333, 0.112], ["Si", 0.5, 0.6667, 0.112], ["Si", 0.5, 0.1667, 0.112], ["Si", 0.6667, 0.5, 0.112], ["Si", 0.8333, 0.8333, 0.112], ["Si", 0.6667, 1.0, 0.112], ["Si", 0.8333, 0.3333, 0.112], ["Si", 0.0, 0.6667, 0.112], ["Si", 0.0, 0.1667, 0.112], ["C", 0.1667, 0.6667, 0.1261], ["C", 0.3333, 0.0, 0.1261], ["C", 0.1667, 0.1667, 0.1261], ["C", 0.3333, 0.5, 0.1261], ["C", 0.5, 0.8333, 0.1261], ["C", 0.5, 0.3333, 0.1261], ["C", 0.6667, 0.6667, 0.1261], ["C", 0.8333, 0.0, 0.1261], ["C", 0.6667, 0.1667, 0.1261], ["C", 0.8333, 0.5, 0.1261], ["C", 0.0, 0.8333, 0.1261], ["C", 0.0, 0.3333, 0.1261], ["Si", 0.1667, 0.6667, 0.1681], ["Si", 0.3333, 0.0, 0.1681], ["Si", 0.1667, 0.1667, 0.1681], ["Si", 0.3333, 0.5, 0.1681], ["Si", 0.5, 0.8333, 0.1681], ["Si", 0.5, 0.3333, 0.1681], ["Si", 0.6667, 0.6667, 0.1681], ["Si", 0.8333, 0.0, 0.1681], ["Si", 0.6667, 0.1667, 0.1681], ["Si", 0.8333, 0.5, 0.1681], ["Si", 0.0, 0.8333, 0.1681], ["Si", 0.0, 0.3333, 0.1681], ["C", 1.0, 0.5, 0.1819], ["C", 0.1667, 0.8333, 0.1819], ["C", 0.0, 0.0, 0.1819], ["C", 0.1667, 0.3333, 0.1819], ["C", 0.3333, 0.6667, 0.1819], ["C", 0.3333, 0.1667, 0.1819], ["C", 0.5, 0.5, 0.1819], ["C", 0.6667, 0.8333, 0.1819], ["C", 0.5, 1.0, 0.1819], ["C", 0.6667, 0.3333, 0.1819], ["C", 0.8333, 0.6667, 0.1819], ["C", 0.8333, 0.1667, 0.1819], ["Si", 1.0, 0.5, 0.2241], ["Si", 0.1667, 0.8333, 0.2241], ["Si", 0.0, 0.0, 0.2241], ["Si", 0.1667, 0.3333, 0.2241], ["Si", 0.3333, 0.6667, 0.2241], ["Si", 0.3333, 0.1667, 0.2241], ["Si", 0.5, 0.5, 0.2241], ["Si", 0.6667, 0.8333, 0.2241], ["Si", 0.5, 1.0, 0.2241], ["Si", 0.6667, 0.3333, 0.2241], ["Si", 0.8333, 0.6667, 0.2241], ["Si", 0.8333, 0.1667, 0.2241], ["C", 0.1667, 0.6667, 0.2381], ["C", 0.3333, 0.0, 0.2381], ["C", 0.1667, 0.1667, 0.2381], ["C", 0.3333, 0.5, 0.2381], ["C", 0.5, 0.8333, 0.2381], ["C", 0.5, 0.3333, 0.2381], ["C", 0.6667, 0.6667, 0.2381], ["C", 0.8333, 0.0, 0.2381], ["C", 0.6667, 0.1667, 0.2381], ["C", 0.8333, 0.5, 0.2381], ["C", 0.0, 0.8333, 0.2381], ["C", 0.0, 0.3333, 0.2381], ["H", 0.1667, 0.6667, 0.2619], ["H", 0.3333, 0.0, 0.2619], ["H", 0.1667, 0.1667, 0.2619], ["H", 0.3333, 0.5, 0.2619], ["H", 0.5, 0.8333, 0.2619], ["H", 0.5, 0.3333, 0.2619], ["H", 0.6667, 0.6667, 0.2619], ["H", 0.8333, 0.0, 0.2619], ["H", 0.6667, 0.1667, 0.2619], ["H", 0.8333, 0.5, 0.2619], ["H", 0.0, 0.8333, 0.2619], ["H", 0.0, 0.3333, 0.2619], ["Ta", 0.4934, 0.72, 0.677], ["O", 0.521, 0.1833, 0.8], ["O", 0.7665, 0.3785, 0.9113], ["O", 0.8502, 0.7478, 0.6971], ["Ta", 0.3067, 0.1602, 0.6911], ["O", 0.0638, 0.254, 0.8062], ["O", 0.9559, 0.4657, 0.8713], ["O", 0.8058, 0.1341, 0.9632], ["O", 0.1492, 0.9139, 0.9019], ["O", 0.7315, 0.8324, 0.8617], ["O", 0.5731, 0.2686, 0.8559], ["Al", 0.0148, 0.6644, 0.67], ["O", 0.1123, 0.7396, 0.8387], ["O", 0.0089, 0.3073, 0.9178], ["Al", 0.5605, 0.8104, 0.8458], ["O", 0.5775, 0.1036, 0.9145], ["Al", 0.846, 0.0155, 0.6605], ["O", 0.1795, 0.3564, 0.6457], ["Al", 0.8816, 0.1991, 0.7152], ["O", 0.4993, 0.622, 0.8651], ["O", 0.9987, 0.3483, 0.6927], ["O", 0.3038, 0.5202, 0.7934], ["O", 0.0726, 0.0225, 0.7586], ["Al", 0.554, 0.0535, 0.6834], ["O", 0.2425, 0.2959, 0.7024], ["Al", 0.841, 0.9921, 0.8432], ["O", 0.6658, 0.4266, 0.7567], ["O", 0.4244, 0.743, 0.7517], ["O", 0.0099, 0.0473, 0.8605], ["O", 0.5093, 0.019, 0.9647], ["Al", 0.5, 0.3772, 0.7369], ["O", 0.3682, 0.1989, 0.742], ["Al", 0.7047, 0.8596, 0.7816], ["O", 0.9842, 0.9993, 0.6451], ["Ta", 0.4116, 0.2362, 0.8299], ["Al", 0.6837, 0.658, 0.8722], ["O", 0.179, 0.3132, 0.9623], ["O", 0.8722, 0.9709, 0.8054], ["O", 0.1786, 0.1843, 0.9155], ["Al", 0.4969, 0.5686, 0.7925], ["O", 0.8351, 0.6551, 0.6452], ["O", 0.5335, 0.8842, 0.6966], ["O", 0.131, 0.0011, 0.7036], ["Al", 0.5053, 0.1722, 0.9466], ["O", 0.4207, 0.0773, 0.6986], ["O", 0.3606, 0.6752, 0.6452], ["Al", 0.3324, 0.3266, 0.9383], ["O", 0.6152, 0.977, 0.7765], ["O", 0.5361, 0.3788, 0.6986], ["O", 0.9569, 0.7308, 0.7512], ["Al", 0.2519, 0.0536, 0.7632], ["O", 0.8031, 0.6078, 0.8567], ["Al", 0.0091, 0.1565, 0.9375], ["O", 0.3467, 0.6594, 0.9646], ["O", 0.68, 0.0127, 0.8395], ["Ta", 0.7336, 0.5202, 0.9345], ["O", 0.9942, 0.0207, 0.9627], ["Ta", 0.941, 0.5664, 0.8386], ["Ta", 0.6881, 0.5479, 0.6774], ["Al", 0.7969, 0.6113, 0.7691], ["O", 0.5179, 0.793, 0.9162], ["O", 0.6897, 0.3425, 0.6473], ["O", 0.6749, 0.8499, 0.6478], ["O", 0.0264, 0.4662, 0.8122], ["Ta", 0.9832, 0.4618, 0.915], ["O", 0.8189, 0.5204, 0.8016], ["Al", 0.6823, 0.3432, 0.7893], ["O", 0.361, 0.5007, 0.9179], ["O", 0.2375, 0.1182, 0.8016], ["O", 0.7283, 0.1901, 0.6964], ["O", 0.3217, 0.1697, 0.6489], ["Al", 0.9458, 0.3072, 0.7869], ["O", 0.6846, 0.6743, 0.7802], ["Al", 0.0549, 0.0913, 0.7929], ["O", 0.8877, 0.0436, 0.6992], ["Ta", 0.6563, 0.9821, 0.9337], ["O", 0.6556, 0.3349, 0.9646], ["O", 0.2128, 0.4793, 0.8587], ["O", 0.1361, 0.8058, 0.6462], ["O", 0.9375, 0.2445, 0.7517], ["O", 0.3529, 0.1815, 0.9635], ["O", 0.8382, 0.505, 0.6894], ["Al", 0.1186, 0.7733, 0.9255], ["O", 0.4962, 0.4976, 0.9628], ["Al", 0.1134, 0.7237, 0.7389], ["O", 0.166, 0.8271, 0.9617], ["O", 0.6629, 0.6113, 0.9106], ["Al", 0.4207, 0.88, 0.7728], ["O", 0.4972, 0.3002, 0.9184], ["O", 0.6433, 0.8229, 0.9638], ["O", 0.2669, 0.8915, 0.7588], ["Al", 0.1747, 0.3901, 0.6825], ["O", 0.5953, 0.6487, 0.6977], ["Ta", 0.1733, 0.0772, 0.8803], ["O", 0.7927, 0.8922, 0.747], ["O", 0.4895, 0.4195, 0.8132], ["Al", 0.2982, 0.8685, 0.8427], ["Al", 0.1723, 0.4363, 0.8206], ["O", 0.553, 0.7483, 0.8095], ["O", 0.4098, 0.9155, 0.8114], ["Al", 0.4837, 0.6536, 0.9444], ["Ta", 0.2955, 0.5558, 0.7451], ["O", 0.5363, 0.5257, 0.647], ["O", 0.8259, 0.0292, 0.9157], ["O", 0.3929, 0.7922, 0.8627], ["O", 0.5187, 0.0129, 0.6462], ["O", 0.1183, 0.7128, 0.7019], ["Ta", 0.9355, 0.9056, 0.7219], ["O", 0.1771, 0.6421, 0.9095], ["O", 0.839, 0.1686, 0.6456], ["O", 0.9823, 0.4844, 0.96], ["O", 0.4381, 0.4881, 0.7534], ["O", 0.7706, 0.2469, 0.7996], ["Al", 0.6013, 0.255, 0.8927], ["Al", 0.6126, 0.073, 0.8088], ["O", 0.9332, 0.634, 0.9202], ["O", 0.1338, 0.5744, 0.7533], ["O", 0.9908, 0.5017, 0.6467], ["O", 0.8033, 0.6466, 0.9663], ["Ta", 0.3359, 0.6081, 0.8862], ["Al", 0.8428, 0.3497, 0.6705], ["O", 0.3029, 0.261, 0.8606], ["O", 0.3021, 0.0292, 0.8542], ["O", 0.3077, 0.5666, 0.7015]]}, "definitions": "The barrier for holes is the channel's valence edge less the insulator's, and that for electrons is the insulator's conduction edge less the channel's. By our own rule, the glass's valence edge passes over one filled level for every 20 anions, which in oxides usually puts it 0.2 to 0.7 eV under the highest, and with nitrogen can put it further. Its conduction edge passes over up to as many empty levels that are spread over fewer than ten atoms.", "run_times": ["r²SCAN and HSE06 on the channel's crystal (8 atoms): 8 s on 16 vCPUs (Intel Xeon).", "melt, quench and vibrations of the glass with PET-MAD, 6 runs (112 atoms): 2,034 to 2,178 s each on 4 vCPUs (AMD EPYC).", "r²SCAN relaxation of the glass in the DFT code, 6 runs (112 atoms): 104 to 454 s each on 16 vCPUs (AMD EPYC, Intel Xeon).", "levels of the glass in the DFT code, once with HSE06 and twice with dielectric-dependent PBE0, 6 runs (112 atoms): 170 to 621 s each on 16 vCPUs (AMD EPYC, Intel Xeon).", "melt and quench of the insulator on the channel with PET-MAD, 10 runs (292 atoms): 1,014 to 2,897 s each on 16 vCPUs (AMD EPYC, Intel Xeon).", "r²SCAN relaxation of the stack in the DFT code, 10 runs (388 atoms): 188 to 402 s each on 16 vCPUs (AMD EPYC, Intel Xeon)."]}